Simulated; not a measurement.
{"material": "amorphous Si₇₄N₁₇O₉ at 2.383 g/cm³", "nominal_atomic_percent": {"N": 17.0, "O": 9.0, "Si": 74.0}, "how_its_cells_were_made": "Learned potentials (NEPs) cooled 6 melts of about 100 atoms (starting temperature 2900 to 3400 K) at 5.1 to 22 K/ps, at the stated density. Of several coolings of each, the amorphous one of lowest energy was annealed by the learned potential PET-MAD. The amorphous ones were 6 from NEP89. VASP, in r²SCAN+rVV10 without spin, then relaxed each glass's atoms at 0 K. Springs hindered gas molecules from forming while it was hot. The density is an input. So fast a quench leaves far more dangling bonds than a real film has, and the composition may really crystallise or unmix.", "cell": "Number 5 of 6. One cell's values scatter about the glass's.", "atoms_in_the_cell": {"N": 16, "O": 9, "Si": 72}, "structure": {"method": "A learned potential's quench, last relaxed in r²SCAN+rVV10 by our DFT code.", "cubic_cell_side_angstrom": 11.854, "positions_angstrom": {"N": [[10.73, 8.98, 7.94], [7.06, 10.56, 8.38], [6.25, 8.23, 4.78], [8.06, 6.44, 6.06], [5.39, 9.19, 10.11], [10.82, 9.74, 5.3], [6.96, 0.8, 6.4], [7.8, 1.37, 9.0], [2.63, 5.58, 10.72], [0.86, 7.46, 9.14], [5.07, 10.0, 0.99], [8.97, 8.09, 3.93], [8.37, 9.14, 6.48], [9.51, 11.55, 7.16], [6.46, 7.77, 8.04], [3.64, 7.31, 8.87]], "O": [[7.18, 11.8, 3.79], [7.32, 10.33, 11.59], [9.03, 2.72, 11.04], [8.55, 11.75, 1.73], [9.11, 0.15, 11.06], [10.69, 2.49, 1.27], [6.86, 1.48, 11.64], [8.85, 4.36, 1.15], [9.7, 9.75, 0.49]], "Si": [[3.99, 2.82, 8.47], [5.94, 5.71, 10.53], [11.0, 4.93, 7.22], [3.4, 0.8, 11.47], [2.37, 1.35, 4.49], [1.08, 4.4, 6.01], [9.93, 3.53, 0.27], [5.3, 7.61, 9.35], [8.18, 1.41, 10.65], [0.19, 2.43, 9.53], [11.8, 6.72, 2.54], [5.0, 5.64, 6.36], [8.73, 11.61, 3.36], [6.98, 6.17, 7.44], [0.58, 9.03, 5.02], [0.05, 9.48, 2.66], [6.1, 9.29, 11.69], [7.16, 2.59, 6.25], [4.55, 11.58, 1.38], [10.42, 2.8, 7.94], [1.64, 11.03, 11.59], [10.72, 9.26, 11.12], [4.53, 0.77, 9.47], [9.89, 9.57, 3.8], [10.01, 1.51, 4.27], [10.63, 0.95, 6.5], [5.35, 6.73, 4.37], [11.61, 4.49, 10.83], [0.74, 11.64, 1.83], [3.99, 4.44, 10.38], [5.83, 7.01, 0.67], [0.06, 10.98, 9.96], [4.09, 8.58, 1.41], [7.69, 8.96, 8.08], [8.63, 3.4, 4.55], [6.12, 0.13, 5.02], [5.99, 1.51, 1.16], [3.41, 3.03, 0.41], [4.97, 3.35, 6.37], [4.07, 9.55, 6.96], [8.66, 10.95, 0.34], [11.3, 6.32, 9.18], [11.56, 1.92, 2.54], [8.36, 4.83, 2.65], [3.46, 7.26, 7.13], [6.14, 5.54, 2.51], [3.01, 6.99, 3.95], [1.76, 2.63, 7.76], [4.99, 3.32, 2.32], [9.42, 5.4, 5.61], [0.53, 9.14, 8.5], [2.36, 7.16, 10.0], [0.27, 8.1, 0.75], [1.76, 4.77, 0.19], [7.93, 5.14, 9.32], [5.36, 10.45, 8.85], [1.21, 3.36, 3.77], [1.6, 6.77, 5.79], [9.73, 6.53, 3.59], [7.89, 7.99, 5.29], [2.75, 11.45, 2.96], [1.86, 5.37, 2.54], [1.22, 0.64, 6.51], [4.59, 2.03, 4.49], [7.87, 0.12, 7.75], [2.34, 8.72, 11.79], [9.92, 9.89, 6.73], [9.75, 8.17, 9.2], [5.23, 9.69, 4.97], [1.83, 10.17, 6.76], [8.15, 3.01, 8.32], [3.42, 9.27, 3.54]]}}, "density": {"method": "It's an input.", "g_per_cm3": 2.38}, "pressure": {"method": "The static pressure at that density, in r²SCAN+rVV10 by our DFT code.", "known_error": "It was within 1.5 GPa of VASP's in 19 films. It depends on the quench, and isn't a prediction of a deposited film's stress.", "gpa": -1.3}, "thermal_conductivity": {"method": "Calculated by the harmonic theory of Allen and Feldman, in r²SCAN+rVV10 without spin, by our plane-wave PAW DFT code. That relaxed the cell's atoms again at its volume, to 0.003 eV/Å, and found its force constants by perturbation theory, at 500 eV and the k-point (¼, ¼, ¼). They were interpolated to 4×4×4 wavevectors. The long-ranged forces of the Born charges are left out in this cell, where the filled and empty levels at that k-point, which may be a defect's, lie within 0.5 eV, and the levels there are smeared by 0.05 eV. A mode's diffusivity sums its couplings to the others by the heat flux, and we gave that sum's delta function a Gaussian's standard deviation of 1.3 meV, which is four spacings of the lower half of the modes. The modes have Bose–Einstein statistics, and the structure is frozen at every temperature. Anharmonicity, the long free paths of sound waves, any electrons' heat and a film's interfaces are left out.", "known_error": "It failed its check, and can read far too low. For 17 films of silicon nitride, silicon and carbon at room temperature, it gave a median 0.7 of the measured value, and 0.4 to 1.0 for eight in ten. It told them apart no better than one constant does. Hydrogenated silicon came out at a third of the measured value, and a bulk diamond-like carbon at under a tenth. Three carbon films read 0.8 to 1.5 at room temperature, and 0.4 to 0.9 at 100 K.", "cautions": ["Some of these results are doubtful; see the notes after them."], "at_300_k_w_per_m_k": 0.744, "along_x_y_and_z_at_300_k_w_per_m_k": [0.663, 0.808, 0.76], "by_temperature_w_per_m_k": {"100 K": 0.412, "150 K": 0.564, "200 K": 0.654, "250 K": 0.709, "300 K": 0.744, "400 K": 0.783, "500 K": 0.803, "600 K": 0.815}, "notes_on_the_results": {"cautions": ["In this cell, halving or doubling the Gaussian changes the value at 100 K by 10%."]}}, "run_times": ["r²SCAN+rVV10 relaxation, perturbation theory and Allen–Feldman sums in our DFT code (97 atoms): 672 s on 16 vCPUs (AMD EPYC)."]}